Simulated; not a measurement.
{"formula": "AgInSe2", "space_group": "I-42d", "property": "barrier to an ion's migration", "of": {"ion": "Ag", "charge": 1, "mechanism": "vacancy", "path": "the easiest"}, "method": {"name": "HSE06 in a supercell, on paths from nudged elastic bands in the learned potential PET-MAD", "program": "The DFT code, with UPET 0.3.1 and ASE 3.30 for the paths", "known_error": "In our tests on 21 barriers of charged defects in insulators, nearly all of them vacancies, HSE06 missed the measured one by 0.16 eV on average and was too low in 17, where r²SCAN missed by 0.13 eV."}, "notes": ["The barrier is the least energy, above the lowest form of one isolated vacancy, at which the hops that were found join into an endless path. The energy to make the vacancy, its binding to other defects, and zero-point motion are left out.", "The supercell has 64 atoms and repeats every 12.2 Å, with the crystal's lattice held. The vacancy is made by removing Ag⁺, against a uniform background charge, so no polaron goes with it. The lattice is r²SCAN+rVV10's, and HSE06's own could give another barrier. Nothing is added to HSE06 for the dispersion forces that the ground state's method has. The potential has no notion of charge, so its own energies may be those of another charge.", "The potential's own figures and the size corrections come from structures that the learned potential PET-MAD relaxed and DFT didn't. The potential was trained on r²SCAN, and has no notion of charge.", "Each energy has its own size correction, for the strain between the defect and its periodic copies, which the potential finds in a cell of 320 atoms.", "HSE06 samples the supercell's whole zone with a mesh of 4 k-points.", "The search follows a limited number of forms and hops, and can miss a lower path.", "Fixed settings of the search for hops, unless a run says otherwise: BFGS relaxes the defect's forms to 0.015 eV/Å or for 150 steps, whichever comes first. Each hop is first relaxed halfway along, in up to 5 of the roomiest ways past the atoms in between. Only hops that may bear on a barrier, and a few more, get a band, by one of those ways. Another way gets one only if its middle lies below that band's top, so a lower way can be missed. A band starts with 5 to 9 images between its ends, and has springs of 1 eV/Å² and the improved tangent. FIRE moves it to 0.3 eV/Å or for 25 steps, and then, with its top image climbing and looser limits for the others, to 0.04 eV/Å or for 80 steps. A band that passes a resting place is split there. A top image that hasn't settled is then moved on its own, by BFGS. A hop is given up if its ends relax to other places, if over 0.12 eV/Å is left on its top image, or if an atom jumps over 2.2 Å between images. In a larger cell BFGS relaxes each form and saddle to 0.01 eV/Å or for 110 steps, with a saddle kept from moving along its unstable mode, or along its band if none is found. It counts as lost there if its fastest atom's distance to one of its 4 nearest neighbours changes by over 0.3 Å. Any band still running 120 minutes into the search is stopped, and so is any relaxation at 180 minutes.", "Fixed settings of the denser bands in PET-MAD: up to 12 hops that still have no saddle, and may decide the easiest path or the barrier that was asked for, get such bands from two starts, and keep the lower. Those have 7 to 35 images between their ends, whatever number the run has set, and springs of 5 eV/Å². FIRE moves them whole for up to 250 steps, and only then do their top images climb, by BFGS. They are given up 220 minutes into the search, and in this potential the search's other two limits on time are 180 minutes longer than usual.", "Fixed settings of DFT's correction of a hop: it takes up to 10 quasi-Newton steps, which start from the potential's force constants and move no atom over 0.2 Å. They end once the next is predicted to change the energy by under 0.02 eV, or 0.06 after the last that is allowed, and that change is added. A saddle whose first forces reach 0.15 eV/Å (rms) is also tested by a step off it, if any step is left. HSE06 takes its own such steps after the semilocal functional's, from that one's geometry and force constants wherever it has settled the cell.", "The remaining notes are on the crystal's structure and ground state.", "r²SCAN+rVV10 puts Cu's and Ag's filled d levels too high, so such a compound's gap is typically 0.6 to 1.1 eV too narrow, and can close."], "caution": "Some of these results are doubtful; see the notes after them.", "values": {"barrier_eV": 0.6, "path_crosses_the_crystal": "in all three directions", "hops_calculated_in_DFT": [{"between": "two Ag sites", "length_Å": 4.25, "direction": "along ⟨201⟩", "saddle_above_the_lowest_form_eV": 0.6}], "neighbours_of_the_moving_ion": {"at_the_limiting_saddle": "3 Se at 2.57 to 2.82 Å, 2 more Se at 3.01 Å and 2 In at 3.27 Å", "nearest_other_atom_there": "Se at 3.91 Å", "nearest_Se_there_had_they_not_moved": "2.30 to 3.06 Å", "nearest_Se_when_it_is_on_its_lattice_site": "4 at 2.64 Å"}, "size_correction_in_the_barrier_eV": 0.0, "by_the_learned_potential_alone": {"barrier_eV": 0.55, "energies_along_the_limiting_hop_without_size_correction_eV": [0.0, 0.1, 0.29, 0.47, 0.55, 0.46, 0.26, 0.09, 0.0], "limiting_hop_bows_by_Å": 0.9}}, "structure": {"cell": {"a": 6.117, "c": 11.803}, "sites": [["Ag", "4a", 0, 0, 0], ["In", "4b", 0, 0, 0.5], ["Se", "8d", 0.2555, 0.25, 0.125]], "relaxed_in": "r²SCAN+rVV10", "starting_structure": "a measured one from the Crystallography Open Database"}, "ground_state": {"method": "r²SCAN+rVV10", "program": "dft", "energy_above_hull_meV_per_atom": 0, "magnetic_order": "none"}, "notes_on_the_results": {"notes": ["For comparison, r²SCAN+rVV10 by the DFT code puts the limiting saddle 0.53 eV above the same form of the vacancy, with the same correction for the cell's size, where HSE06 has 0.60. r²SCAN+rVV10's forces were already small for the vacancy and the saddle, which it left as the potential had relaxed them.", "On the vacancy as the potential had relaxed it, HSE06 found forces of 0.13 eV/Å (rms), and took 1 step, which moved atoms by up to 0.04 Å. On the saddle as the potential had relaxed it, HSE06 found forces of 0.13 eV/Å (rms), and took 1 step, which moved atoms by up to 0.07 Å.", "Of 2 candidate hops, the potential has a finished band for 1. Those with no finished band include one of 6.12 Å along a, whose roughly relaxed middle lies at 1.01 eV.", "In the supercell the potential has 0.55 eV for the saddle that limits its own easiest path, and on the same structures, with no atom moved, a second potential, PET-OMat, has 0.58 eV."]}, "run_times": {"this_property": ["HSE06 single point (8 atoms, 75 k-points): 22 s on 16 vCPUs (AMD EPYC).", "HSE06 single point, 4 runs (63 atoms, 4 k-points, charged cell): 76 to 96 s each on 32 vCPUs (AMD EPYC), summing to 5.6 min.", "r²SCAN+rVV10 single point (8 atoms, 75 k-points): 7 s on 4 vCPUs (Intel Xeon 6975P-C).", "r²SCAN+rVV10 single point, 2 runs (63 atoms, 4 k-points, charged cell): 27 to 28 s each on 16 vCPUs (AMD EPYC).", "The learned potential PET-MAD, relaxations and nudged elastic bands for a vacancy's hops, then single points of the smaller cell in PET-OMat (63 atoms, at least 1 path, minima and saddles relaxed again with 319 atoms): 2.0 min on 16 vCPUs (AMD EPYC).", "The learned potential PET-MAD, finite-difference Hessian to precondition DFT's steps, 2 runs (63 atoms): 42 to 43 s each on 4 vCPUs (Intel Xeon).", "Together these used 4.0 vCPU-hours."]}}